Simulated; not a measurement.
{"formula": "MgGeP2", "space_group": "I-42d", "property": "Pockels effect", "method": {"name": "r²SCAN perturbation theory for χ⁽²⁾, the Raman tensors, the Born charges and the vibrations at Γ, in a clamped cell at 0 K and at low optical frequency", "program": "The DFT code, with our own scripts for combining those by Veithen, Gonze and Ghosez's formula", "known_error": "In our tests on ten bulk crystals with gaps over 1.5 eV in r²SCAN, a main entry was typically 16% from the measured one and 0.6 to 1.3 times it, but three or four times off against films of AlN and GaN, and other entries were rougher."}, "notes": ["r is in Voigt's notation, with x, y and z along a, b and c. Symmetry gives the entries that aren't listed, and all change sign in the inverted crystal.", "Each largest value is over all polarisations of the light and directions of the field. The field's sense, which isn't given, is the one that makes r positive, and its parts' signs follow that.", "A field E changes the refractive index n by −n³rE/2.", "The remaining notes are on the crystal's structure and ground state.", "The gap in r²SCAN is typically 20 to 30% too narrow, by our tests."], "caution": "Some of these results are doubtful; see the notes after them.", "structure": {"cell": {"a": 5.766, "c": 10.611}, "sites": [["Mg", "4a", 0, 0, 0], ["Ge", "4b", 0, 0, 0.5], ["P", "8d", 0.2805, 0.25, 0.125]], "relaxed_in": "r²SCAN", "starting_structure": "a calculated one from the Materials Project"}, "values": {"largest_r_pm_per_V": 3.54, "largest_n3r_pm_per_V": 86.1, "largest_n3r_over_the_permittivity_along_the_field_pm_per_V": 8.12, "of_the_largest_r": {"light_polarised": "at θ = 55° from z and φ = 45° from x", "field": "at θ = 54° from z and φ = 45° from x", "electrons_part_pm_per_V": 4.12, "ions_part_pm_per_V": -0.58, "clamped_permittivity_along_the_field": 10.6, "vibrations_that_give_most": [{"frequency_cm-1": 372, "part_pm_per_V": -0.2, "kinetic_energy": "75% on P and 20% on Ge"}, {"frequency_cm-1": 375, "part_pm_per_V": -0.19, "kinetic_energy": "61% on P, 23% on Mg and 16% on Ge"}, {"frequency_cm-1": 339, "part_pm_per_V": -0.19, "kinetic_energy": "54% on P and 39% on Mg"}]}, "r_pm_per_V": {"r63": -3.11, "r41": -3.05}, "electrons_parts_pm_per_V": {"r63": -3.73, "r41": -3.48}, "ions_parts_pm_per_V": {"r63": 0.62, "r41": 0.44}, "refractive_indices_for_light_polarised": {"across c": 2.864, "along c": 2.963}}, "ground_state": {"method": "r²SCAN", "program": "dft", "energy_above_hull_meV_per_atom": 4, "magnetic_order": "none"}, "notes_on_the_results": {"notes": ["The electrons' response keeps r²SCAN's own gap, which is about 1.7 eV on its k-mesh, though a mesh can miss the band edges. The cell is clamped, as above its acoustic resonances, so the part that a piezoelectric strain adds is left out.", "The product n³r is largest for about the same light and field as r.", "The ratio of n³r to the clamped permittivity along the field is largest for about the same light and field as r.", "The k-points, the basis and the real-space grids leave an error of up to about 15% of the largest entry of χ⁽²⁾ or of the Raman tensors. That is the program's own bound, whose part from the k-points was 2 to 25 times the true error in our tests."]}, "run_times": {"this_property": ["r²SCAN DFPT Raman tensors and χ⁽²⁾ with their ground state (8 atoms, 4×4×4 k-mesh, 6×6×6 k-mesh for the field's response in a reduced basis): 7.6 min on 16 vCPUs (AMD EPYC).", "r²SCAN DFPT Γ-point phonons, permittivity and Born charges with their ground state (8 atoms, 5×5×5 k-mesh, 6×6×6 k-mesh for the field's response in a reduced basis): 3.7 min on 16 vCPUs (Intel Xeon).", "Together these used 3.0 vCPU-hours."]}}